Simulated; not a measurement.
{"formula": "Cu8SiSe6", "space_group": "Pmn2_1", "property": "point defect", "of": {"defect": "Ni on Cu's site", "site": ["Cu", "4b", 0.1868, 0.0032, 0.2069]}, "method": {"name": "DD-RSH-CAM supercell at one k-point, with the atoms held where r²SCAN left them after a search in PBEsol, and corrected for its size", "program": "VASP 6.6.1, with our DFT code for the band gap and the permittivities, our DFT code for the step to the valence-band top, and pydefect 0.10.1 for the correction", "known_error": "Only four levels of V to Ni in semiconductors were checked, which were 0.5 eV from measured ones on average and up to 1.2. Any check of this hybrid's levels against measurement, here or in the notes, used r²SCAN's step from the supercell's highest filled level to the valence-band top. None was repeated with the hybrid's own step, which is used here. That step is calculated in our DFT code, and is taken to be the same in VASP."}, "notes": ["Where Ni has a partly filled d or f shell, its levels are less sure, since its structures and spins come from semilocal functionals, and a hybrid too can misplace such a shell.", "Only the nearest neighbours are listed, so longer bonds may be left out.", "The remaining notes are on the crystal's structure and ground state.", "r²SCAN puts Cu's and Ag's filled d levels too high, so such a compound's gap is typically 0.6 to 1.1 eV too narrow, and can close."], "caution": "Some of these results are doubtful; see the notes after them.", "structure": {"cell": {"a": 7.23, "b": 7.201, "c": 10.213}, "sites": [["Cu", "2a", 0, 0.0866, 0], ["Cu", "2a", 0, 0.2516, 0.442], ["Cu", "4b", 0.2176, 0.601, 0.8134], ["Cu", "4b", 0.1886, 0.6492, 0.1274], ["Cu", "4b", 0.1868, 0.0032, 0.2069], ["Si", "2a", 0, 0.7547, 0.4762], ["Se", "2a", 0, 0.2838, 0.207], ["Se", "2a", 0, 0.5035, 0.6096], ["Se", "2a", 0, 0.7589, 0.9555], ["Se", "2a", 0, 1.0077, 0.6029], ["Se", "4b", 0.2396, 0.2519, 0.8557]], "relaxed_in": "r²SCAN", "starting_structure": "a measured one from the Crystallography Open Database"}, "values": {"host_band_gap_eV": 1.57, "stable_charges": [1, 0], "transition_levels": [{"charges": "+1/0", "above_valence_band_eV": 0.85, "below_conduction_band_eV": 0.72}]}, "ground_state": {"method": "r²SCAN", "program": "our DFT code", "energy_above_hull_meV_per_atom": 74, "magnetic_order": "none"}, "notes_on_the_results": {"notes": ["By its imaginary polar vibration the perfect crystal would distort at 0 K, and these numbers are for the undistorted form.", "Charges from +3 to −1 were calculated, in a supercell of 60 atoms whose images lie 10.2 Å apart. There, at one mean-value k-point, away from Γ, VASP relaxed 26 defect structures with PBEsol, and then, with r²SCAN, the best at each charge that the defect held. A relaxation stops, often at its first step in the second functional, once it is predicted to gain under 4 meV more in the first or 8 meV in the second, and that gain is counted. One that runs out of steps may have up to 50 meV left. The size correction (after Kumagai and Oba) uses a static permittivity taken as 16.4 to 18.5 by axis. In our DFT code's perturbation theory with r²SCAN a polar vibration is imaginary, at 25i cm⁻¹, so the crystal has no static permittivity of its own, and that vibration is taken as real and very soft. Of three sites it is on the one that is lowest at a charge of +1, by 0.07 and 0.13 eV in PBEsol. Its other charges were started only there, and on another site its levels may differ. Of the five sites that Cu has, only three were calculated.", "VASP then ran DD-RSH-CAM on three of the defect's structures and on the perfect cell, with the atoms held. Those are the states that were stable in r²SCAN or might become so, with any other spin that lay lowest in PBEsol but that neither of the two could hold, and the hybrid hasn't tested any other charge. The valence-band top is the perfect cell's highest level, moved by DD-RSH-CAM's own step from its k-point to the true top, and the gap of 1.6 eV is DD-RSH-CAM's by our DFT code. The step from the perfect cell's highest filled level to the valence-band top is 0.29 eV, by two DD-RSH-CAM runs in our DFT code on r²SCAN's structures: the perfect supercell at its one k-point, and the crystal's own cell on a k-mesh. Having only one k-point shifts that level, usually downwards through the exact exchange, and counting the step from it cancels that error. DD-RSH-CAM's share of exact exchange falls from 100% at short range to 9% at long range, which is the inverse of the crystal's electronic permittivity, and is half way between at 0.4 Å. In our tests DD-RSH-CAM gives Cu₂O its measured gap, but makes those of CuCl, CuBr and CuI 0.5 to 0.8 eV too wide.", "As the Fermi level rises through the gap, the defect's charge goes from +1 to 0. (+1/0) lies 0.85 eV above the valence-band top and 0.72 eV below the conduction-band bottom. No negative state was found to be stable in the gap.", "Counting from the valence-band top, the study from r²SCAN's energies, in HSE06's gap of 1.3 eV, has (+1/0) at 0.45 eV; (0/−1) at 1.00 eV. That puts (+1/0) 0.84 eV and (0/−1) 0.29 eV below HSE06's conduction-band bottom. Not all of that study's levels are settled.", "At a charge of +1, with two unpaired electrons and 91% of the atoms' spin on one Ni, it has 3 Se at 2.42 to 2.46 Å and 3 Cu at 2.59 to 2.64 Å, where Cu had 3 Se at 2.43 to 2.50 Å and 3 Cu at 2.58 to 2.70 Å. At a charge of 0, with one unpaired electron and 97% of the atoms' spin on one Ni, it has 3 Se at 2.38 to 2.46 Å and 3 Cu at 2.61 to 2.65 Å, where Cu had 3 Se at 2.43 to 2.50 Å and 3 Cu at 2.58 to 2.70 Å."]}, "run_times": {"this_property": ["Our DFT code, r²SCAN DFPT permittivity and Born charges with their ground state (30 atoms, 72 k-points, further k-points of its own for the field's response): 14 min on 16 vCPUs (Intel Xeon).", "Our DFT code, RPA@r²SCAN dielectric matrix at one q-point with its ground state (30 atoms, 2 k-points, 2,218 empty bands, 100 eV screening cutoff): 83 s on 16 vCPUs (AMD EPYC).", "Our DFT code, DD-RSH-CAM single point (30 atoms, 36 k-points): 16 min on 32 vCPUs (Intel Xeon).", "Our DFT code, DD-RSH-CAM's screened stand-in single point with band energies (30 atoms, 36 k-points, bands at 2 k-points): 11 min on 32 vCPUs (Intel Xeon).", "Our DFT code, r²SCAN single point (30 atoms, 24 k-points): 47 s on 4 vCPUs (AMD EPYC).", "Our DFT code, HSE06 single point with band energies (30 atoms, 36 k-points, bands at 2 k-points): 11 min on 32 vCPUs (AMD EPYC).", "Our DFT code, r²SCAN single point with band energies (30 atoms, 32 k-points, bands at 4 k-points): 61 s on 4 vCPUs (AMD EPYC).", "Our DFT code, r²SCAN DFPT Γ-point phonons, permittivity and Born charges with their ground state (30 atoms, 72 k-points, further k-points of its own for the field's response): 12 min on 16 vCPUs (AMD EPYC).", "Our DFT code, r²SCAN DFPT Γ-point phonons with their ground state (30 atoms, 280 k-points): 26 min on 16 vCPUs (AMD EPYC).", "pydefect, finite-size charge corrections, 27 runs: 2 to 3 s each on 4 vCPUs, summing to 59 s.", "Our DFT code, DD-RSH-CAM single point of the perfect supercell for the step to the valence-band top (60 atoms, 1 k-point): 27 s on 16 vCPUs (Intel Xeon).", "Our DFT code, DD-RSH-CAM single point with band edges for the step to the valence-band top (30 atoms, 48 k-points): 1.9 min on 16 vCPUs (Intel Xeon).", "Its runs, timed or not, include those on the perfect crystal, and the semilocal search for the defect's structures."]}}